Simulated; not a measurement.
{"formula": "Mg3Au4Sn", "space_group": "Im-3m", "property": "electric field gradients and quadrupole couplings", "method": {"name": "r²SCAN", "program": "dft", "known_error": "In our tests on 74 crystals, 83 quadrupole couplings of various elements lay typically 10% from the measured ones, and within 25% four times in five, though small ones can be far off."}, "notes": ["Spin–orbit coupling is left out, which can move the gradients at and beside Au and Sn. In our tests it moved some heavy elements' by next to nothing, and Bi's in Bi₂Se₃ by over half."], "caution": "Some of these results are doubtful; see the notes after them.", "structure": {"cell": {"a": 6.661}, "sites": [["Mg", "6b", 0, 0.5, 0.5], ["Au", "8c", 0.25, 0.25, 0.25], ["Sn", "2a", 0, 0, 0]], "relaxed_in": "r²SCAN", "starting_structure": "a calculated one from the Alexandria database"}, "values": {"sites": null}, "ground_state": {"method": "r²SCAN", "program": "dft", "energy_above_hull_meV_per_atom": 86, "magnetic_order": "none"}, "notes_on_the_results": {"notes": ["The gradients are for atoms at rest. Vzz is the tensor's principal value of largest size, in 10²¹ V/m², and η its asymmetry. C_Q is the size of eQVzz/h, for ¹⁹⁷Au, which has spin 3/2 and Q = +547 mb (Stone, IAEA, INDC(NDS)-0833, 2021). None is given as a value, since a gradient at Au didn't settle.", "The gradient at Au didn't settle, since its Vzz of about −0.25 changes by 0.72 on a coarser mesh of k-points.", "Vzz at other sites: Mg +0.82, Sn 0 by symmetry.", "At another element's site that isn't called unsure, a coarser mesh of k-points may change the gradient by up to a quarter, or by 0.04 × 10²¹ V/m² where it is small."]}, "run_times": {"this_property": ["r²SCAN single point with electric field gradients, 2 runs (8 atoms, 800 eV cutoff): 25 s (11×11×11 k-mesh) and 40 s (14×14×14 k-mesh) on 4 vCPUs (AMD EPYC)."]}}